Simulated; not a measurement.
{"material": "Im-3m Cr(110) on F-43m ZrCoBi(110)", "family": "metals on semiconductors and insulators", "design": {"substrate": "ZrCoBi", "film": "Cr", "fit": 1}, "method": "One abrupt interface between two stoichiometric slabs in vacuum, at 0 K, with the film strained to the substrate. Indices are on the axes of each space group's standard setting. Each crystal was relaxed beforehand in r²SCAN+rVV10 in VASP. The learned potential PET-MAD ranked its faces and endings, and with D3 chose the arrangement, and but for magnetic metals and some other magnets set the film's thinning and inner displacements and each slab's far face, which DFT holds as they are. r²SCAN+rVV10 in our DFT code (PAW, 480 eV, dipole correction) relaxed up to 6 Å on each side of the interface, and the same atoms of each slab alone, for up to three pairs of endings. The values are those of the pair with the highest work of separation less the cost of its two cuts, which is the potential's less what the bare slabs gain in DFT. ZrCoBi, which isn't taken to be a magnet, has no spin as a bare slab in those relaxations. Where that lowers it, the joined cell is also started from the lowest slab's spins, in both directions. Each cell's lowest state counts, and those single points give the energies and the levels. Band edges are those of the unstrained bulk crystals in HSE06, plus any spin–orbit shift, lined up by the atoms' potentials in each slab's middle, and followed to the interface along any field there. The spin–orbit shifts of ZrCoBi are HSE06's own, on that build. They're how far the whole zone's edges move, against the mean potential, when the coupling is turned on.", "check_against_measurements": {"summary": "The barriers were compared with published measurements on 249 pairs, whatever face was measured and with a pair's two barriers related by its measured gap, and were 0.45 eV off for electrons and 0.53 for holes (root mean square), with the largest misses on wide gaps. Their differences between two substrates under one metal beat predicting none, though for electrons only narrowly without the gaps of over 5 eV, but those between two metals on one substrate didn't: they were 0.44 eV off against 0.38, though 70% of those measured at 0.2 eV or more had the right sign. The works were compared with those of 62 pairs, mostly from liquid drops on ceramics or glass and then raised by 28% (the median by which the solid metals' calculated surface energies exceed their liquids' measured surface tensions), and were 0.76 J/m² too high on average, most of all on nitrides, SiC and diamond, and their differences were worse than predicting none (1.04 against 0.54 J/m²). The dipole is unchecked. Where two metals' barriers were calculated to differ by 0.65 eV or more, the measured difference was typically a third of that, so a ranking of metals is the calculation's, and may not hold in real contacts. The 25 electron barriers that were calculated at 0.6 eV or less, with 1.5 eV or more for holes, were 0.5 eV too low on average. About a fifth of the library was added after this comparison: most of its magnets, ordered alloys and semimetals, every crystal of over 24 atoms, and those with Pr, Nd or a noble gas. Eleven electron barriers with those metals, seven of them Cr's, were then 0.77 eV off, or 0.43 without Cr on BN, which was 2.2 eV too low. Three more were stopped unfinished.", "properties": {"electron barrier": {"bar": "missed, with an error in a change of substrate of 0.63 eV, against a bar of 0.40 and 1.31 for predicting no change", "least_change_taken_as_resolved": "0.65 eV"}, "hole barrier": {"bar": "missed, with an error in a change of substrate of 0.80 eV, against a bar of 0.40 and 1.71 for predicting no change", "least_change_taken_as_resolved": "0.8 eV"}}, "failed": {"a barrier's change between two metals on one substrate": "an error of 0.44 eV, against a bar of 0.40 and 0.38 for predicting no change", "work of separation": "an error in a change of 1.04 J/m², against a bar of 0.45 and 0.54 for predicting no change"}}, "known_limit": "Against measurements of liquid metals on crystals with a gap, this method's works of separation did worse than predicting no change. They are those of ideal, clean faces, and can be many times the measured ones, above all on diamond, SiC and nitrides. Our DFT code often warns that a k-mesh, which is shifted off Γ, lacks the crystal's symmetry. For 107 bulk crystals with that warning, the HSE06 gaps were within 0.1 eV of VASP's. Its effect on the slabs is untested.", "warnings": ["r²SCAN makes chromium's moments several times too large, and its real order is a spin-density wave, so these values needn't be real chromium's.", "Chromium's calculated lattice constant is 2.3% over the measured one, so the strains aren't real chromium's.", "Nothing tests how far the two crystals would react in time, or whether this interface could be grown. Other faces, endings or oxygen contents can give very different values."], "caution": "Some of these results are doubtful; see the notes after them.", "substrate": {"formula": "ZrCoBi", "space_group": "F-43m", "lattice_lengths_A": [6.167, 6.167, 6.167], "face": "(110)", "cells_in_the_ending": 1, "outer_planes_before_relaxing": "ZrCoBi, ZrCoBi at 2.2 Å", "on_the_relaxed_bare_face": "each element's outermost atom lies at a depth of 0.0 Å for Bi, 0.4 Å for Zr and 0.5 Å for Co", "hse06_gap_eV": 1.25, "r2scan_rvv10_gap_without_spin_orbit_coupling_eV": 1.14, "spin_orbit_coupling_included": true, "bare_ionisation_energy_eV": 4.47, "bare_electron_affinity_eV": 3.22}, "film": {"formula": "Cr", "space_group": "Im-3m", "lattice_lengths_A": [2.951, 2.951, 2.951], "face": "(110)", "cells_in_the_ending": 1, "outer_planes_before_relaxing": "Cr₂, Cr₂ at 2.1 Å", "space_group_note": "The group is that without the spins. The cell was relaxed in a magnetic order of lower symmetry.", "note": "The lattice lengths are the unstrained crystal's, and the bare levels the strained film's.", "bare_work_function_eV": 4.4}, "fit": "2 cells of Cr(110) on 1 of ZrCoBi(110), with [1-10] along [1-10], in 26.9 Å² and 57 atoms; the film is strained by +4.5% and +4.5% in the plane and −5.0% along its normal", "values": {"electron_barrier_eV": 0.36, "hole_barrier_eV": 0.89, "work_of_separation_J_per_m2": 3.38, "shortest_distance_across_A": 2.6, "interface_dipole_eV": 0.82}, "standard_errors": {}, "definitions": {"electron_barrier_eV": "The substrate's conduction edge less the Fermi level.", "hole_barrier_eV": "The Fermi level less the substrate's valence edge.", "work_of_separation_J_per_m2": "The energy to part the interface into two relaxed slabs, with the film still strained.", "shortest_distance_across_A": "The shortest distance between an atom of the substrate and one of the film.", "interface_dipole_eV": "How far joining raises the film's levels against the substrate's, from where a common vacuum level puts them."}, "search": ["the learned potential PET-MAD, with D3's dispersion, relaxed 32 placings, and has a work of separation of 4.07 J/m² for this one", "ZrCoBi ends, before relaxing and in one cell of its face, in ZrCoBi, ZrCoBi at 2.2 Å", "Cr ends, before relaxing and in one cell of its face, in Cr₂, Cr₂ at 2.1 Å", "the potential has no spin, and was given V in place of Cr", "in the search, magnetic Cr kept its bulk's structure throughout"], "other_endings": [], "bonding": "shortest distance across 2.60 Å (Cr–Co, the film's atom first); contacts within 1.17 times their covalent radii and 0.7 Å of both atoms' shortest: Cr–Co 7.4 per nm² at 2.60–2.63 Å, Cr–Zr 14.9 per nm² at 2.79–3.17 Å, Cr–Bi 14.9 per nm² at 2.82–3.10 Å", "magnetism": ["bulk Cr is antiferromagnetic, with 2.7 µB on Cr, which came lowest from 3 collinear starts in VASP's r²SCAN before it was relaxed, by 293 meV for each magnetic atom; longer and non-collinear orders weren't tried, and the real crystal's may differ", "in our DFT code, by Hirshfeld's partition and not in VASP's spheres, its magnetic atoms nearest the interface have 2.8 to 3.0 µB on Cr, against 3.3 µB on Cr at the bare face; inside the slab they have 2.6 µB on Cr", "Cr's cells are counted as magnetic ones, and its slab's moments needn't cancel", "in their lowest states, the joined cell has −0.1 µB, and its parts 0.0"], "moments_of_the_structures_atoms_bohr_magnetons": [0.4, -0.69, -0.0, 0.13, 0.09, 0.03, -0.0, 0.04, 0.0, 0.0, 0.0, 0.0, 0.0, -0.0, 0.0, 0.0, 0.0, 0.0, -0.0, -0.0, 0.0, -0.0, 0.0, -0.0, -0.01, 0.06, 0.0, 0.07, 0.06, 0.02, 0.16, -0.68, 0.04, 3.24, -3.25, 2.58, -2.58, 2.62, -2.61, 2.7, -2.66, 2.75, -2.57, 2.95, -2.88, 3.25, -3.26, 2.58, -2.58, 2.62, -2.61, 2.67, -2.69, 2.72, -2.56, 2.8, -2.99], "structure": {"cell_A": [[4.361, 0.0, 0.0], [0.0, 6.167, 0.0], [0.0, 0.0, 48.0]], "symbols": "Zr Co Bi Zr Co Bi Zr Co Bi Zr Co Bi Zr Co Bi Zr Co Bi Zr Co Bi Zr Co Bi Zr Co Bi Zr Co Bi Zr Co Bi Cr Cr Cr Cr Cr Cr Cr Cr Cr Cr Cr Cr Cr Cr Cr Cr Cr Cr Cr Cr Cr Cr Cr Cr", "substrate_atoms": 33, "positions_from_the_learned_potential_A": [[4.36, 6.14, 7.29], [2.18, 4.61, 7.36], [4.36, 3.04, 6.92], [2.18, 3.11, 9.25], [4.36, 1.5, 9.29], [2.18, 0.03, 9.39], [0.0, 6.15, 11.53], [2.18, 4.62, 11.52], [4.36, 3.07, 11.48], [2.18, 3.08, 13.67], [0.0, 1.54, 13.67], [2.18, 0.0, 13.67], [0.0, 6.17, 15.85], [2.18, 4.63, 15.85], [0.0, 3.08, 15.85], [2.18, 3.08, 18.03], [0.0, 1.54, 18.03], [2.18, 0.0, 18.03], [0.0, 0.0, 20.21], [2.18, 4.63, 20.21], [0.0, 3.08, 20.21], [2.18, 3.08, 22.39], [0.0, 1.54, 22.39], [2.18, 0.0, 22.39], [0.0, 0.02, 24.57], [2.18, 4.63, 24.57], [4.36, 3.11, 24.54], [2.18, 3.08, 26.7], [4.36, 1.55, 26.66], [2.18, 6.14, 26.76], [0.0, 6.09, 28.87], [2.18, 4.62, 29.12], [4.36, 2.98, 28.9], [2.18, 1.49, 41.08], [4.36, 3.03, 41.08], [4.36, 1.49, 39.1], [2.18, 3.03, 39.1], [2.18, 1.49, 37.11], [4.36, 3.03, 37.11], [4.36, 1.49, 35.13], [2.18, 3.03, 35.13], [2.18, 1.49, 33.15], [4.36, 3.03, 33.15], [4.36, 1.49, 31.17], [2.18, 3.03, 31.17], [2.18, 4.58, 41.08], [4.36, 6.12, 41.08], [4.36, 4.58, 39.1], [2.18, 6.12, 39.1], [2.18, 4.58, 37.11], [4.36, 6.12, 37.11], [4.36, 4.58, 35.13], [2.18, 6.12, 35.13], [2.18, 4.58, 33.15], [4.36, 6.12, 33.15], [4.36, 4.58, 31.17], [2.18, 6.12, 31.17]], "relaxed_positions_A": [[4.36, 6.14, 7.29], [2.18, 4.61, 7.36], [4.36, 3.04, 6.92], [2.18, 3.11, 9.25], [4.36, 1.5, 9.29], [2.18, 0.03, 9.39], [0.0, 6.15, 11.53], [2.18, 4.62, 11.52], [4.36, 3.07, 11.48], [2.18, 3.08, 13.67], [0.0, 1.54, 13.67], [2.18, 0.0, 13.67], [0.0, 6.17, 15.85], [2.18, 4.63, 15.85], [0.0, 3.08, 15.85], [2.18, 3.08, 18.03], [0.0, 1.54, 18.03], [2.18, 0.0, 18.03], [0.0, 0.0, 20.21], [2.18, 4.63, 20.21], [0.0, 3.08, 20.21], [2.18, 3.08, 22.39], [0.0, 1.54, 22.39], [2.18, 0.0, 22.39], [-0.0, -0.0, 24.57], [2.18, 4.62, 24.58], [4.36, 3.08, 24.56], [2.18, 3.08, 26.75], [4.36, 1.53, 26.72], [2.18, 6.16, 26.75], [-0.0, 6.12, 28.88], [2.18, 4.64, 29.04], [4.36, 3.0, 28.94], [2.17, 1.54, 41.36], [4.35, 3.08, 41.36], [4.35, 1.54, 39.37], [2.17, 3.08, 39.37], [2.17, 1.54, 37.39], [4.35, 3.08, 37.39], [4.35, 1.54, 35.34], [2.17, 3.08, 35.33], [2.17, 1.54, 33.28], [4.35, 3.08, 33.28], [4.35, 1.51, 31.32], [2.17, 3.08, 31.13], [2.17, 4.62, 41.36], [4.35, 6.16, 41.36], [4.35, 4.62, 39.37], [2.17, 6.16, 39.37], [2.17, 4.62, 37.39], [4.35, 6.16, 37.39], [4.35, 4.62, 35.33], [2.17, 6.16, 35.33], [2.17, 4.62, 33.26], [4.35, 6.16, 33.29], [4.35, 4.67, 31.27], [2.17, 6.18, 31.18]], "largest_force_eV_per_A": 0.023}, "spins_of_the_non_magnet": ["from the spins that it had in the joined cell, ZrCoBi's bare slab keeps up to 0.7 µB on Co, by Hirshfeld's partition, and 0.0 µB in all, and lies 0.03 J/m² below its state with no spin", "from that slab's spins, the joined cell gains next to nothing"], "notes_on_the_results": {"warnings": ["The slab of ZrCoBi carries a field, by which its levels are put 0.13 eV lower at the interface than in its middle. The values are less sure for that.", "Alone, the slab of ZrCoBi has states deep in its gap, as a face that isn't fully reconstructed does. Its bare levels, the dipole and the work may therefore be far from a real surface's, and so may the line-up where the crystals hardly bond.", "The atoms weren't relaxed again with those spins, and only a few collinear starts were tried. r²SCAN often favours magnetism too much, and the real crystal may have none.", "These values can't be compared with those of a calculation that gives ZrCoBi no spin.", "The comparison with measurements was made on an earlier build than these single points, and wasn't repeated on theirs.", "The comparison with measurements had no search of the whole zone, and took every spin–orbit shift from r²SCAN, so it doesn't test how the edges of ZrCoBi are found here."]}, "run_times": ["structure search with the learned potential PET-MAD and D3 (57 atoms): 106 s on 16 vCPUs (Intel Xeon).", "r²SCAN+rVV10 potentials and edges of a bulk crystal in our DFT code (3 atoms): 6 s on 16 vCPUs (AMD EPYC).", "HSE06 band edges of a bulk crystal in our DFT code (3 atoms): 12 s on 16 vCPUs (Intel Xeon).", "r²SCAN+rVV10 relaxation of a slab in our DFT code (57 atoms): 3,756 s on 16 vCPUs (Intel Xeon).", "r²SCAN+rVV10 single point of a slab in our DFT code (57 atoms): 511 s on 60 vCPUs (Intel Xeon).", "r²SCAN+rVV10 relaxation of a slab in our DFT code, 2 runs (24 to 33 atoms): 68 to 93 s each on 16 vCPUs (AMD EPYC, Intel Xeon).", "r²SCAN+rVV10 single point of a slab in our DFT code, 2 runs (24 to 33 atoms): 52 to 118 s each on 16 vCPUs (AMD EPYC, Intel Xeon).", "r²SCAN+rVV10 single point of a slab in our DFT code (33 atoms): 238 s on 8 vCPUs (Intel Xeon).", "r²SCAN+rVV10 single point of a slab, with spin, in our DFT code, 5 runs (33 to 57 atoms): 222 to 956 s each on 16 vCPUs (AMD EPYC, Intel Xeon).", "r²SCAN+rVV10 single point of a slab, with spin, in our DFT code (24 atoms): 166 s on 8 vCPUs (Intel Xeon).", "potentials and band edges of a bulk crystal in our DFT code, in r²SCAN+rVV10 (3 atoms): 3 s on 16 vCPUs (AMD EPYC).", "HSE06 band edges of ZrCoBi, at listed points and over the zone, in our DFT code (3 atoms): 13 s on 16 vCPUs (AMD EPYC).", "HSE06 band edges of ZrCoBi over the zone, without and with spin–orbit coupling, each started from r²SCAN, in our DFT code (3 atoms): 45 s on 16 vCPUs (Intel Xeon)."]}